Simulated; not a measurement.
{"formula": "Sr(OH)2", "space_group": "Pnma", "property": "electronic permittivity and Born charges", "method": {"name": "HSE06 perturbation theory, with the ions held, on the structure from r²SCAN", "program": "our DFT code", "known_error": "In our tests of HSE06 on 19 crystals without moments, the electronic permittivity was typically 2% from the measured one, and at worst 35% too low, but no tested crystal was molecular or hydrogen-bonded."}, "notes": ["The indices and the reflectance, at normal incidence, hold well below the gap and above the vibrations, and the polarisability is by Clausius and Mossotti's relation. A single permittivity is a mean over directions, and the single index and the reflectance follow from the mean electronic permittivity. The principal indices are listed lowest first, and the birefringence is their spread.", "Tensors have x along a and y in the plane of a and b, and a Born tensor is that of the atom at its site's listed position, with a row for each direction of the field. An element's sites are numbered in the structure's order.", "The structure's stability wasn't tested in HSE06.", "The remaining notes are on the crystal's structure and ground state.", "The gap in r²SCAN is typically 20 to 30% too narrow, by our tests."], "values": {"electronic_permittivity": 2.54, "refractive_index": 1.59, "principal_refractive_indices": [1.584, 1.592, 1.608], "birefringence": 0.024, "reflectance_below_the_gap": 0.053, "electronic_polarisability_Å3_per_formula_unit": 4.71, "electronic_permittivity_tensor": [[2.51, 0, 0], [0, 2.53, 0], [0, 0, 2.58]], "born_charges_e": [{"site": "Sr", "mean": 2.35, "tensor": [[2.38, 0, -0.01], [0, 2.36, 0], [0.01, 0, 2.32]]}, {"site": "O1", "mean": -1.51, "tensor": [[-1.23, 0, 0.07], [0, -1.53, 0], [0.03, 0, -1.78]]}, {"site": "O2", "mean": -1.6, "tensor": [[-1.64, 0, -0.09], [0, -1.51, 0], [-0.05, 0, -1.64]]}, {"site": "H1", "mean": 0.43, "tensor": [[0.35, 0, 0.1], [0, 0.24, 0], [0.09, 0, 0.7]]}, {"site": "H2", "mean": 0.33, "tensor": [[0.14, 0, 0.02], [0, 0.43, 0], [-0.01, 0, 0.41]]}]}, "measured": ["Measured: refractive index 1.599 (at 589 nm, middle principal value).", "Measured: refractive index 1.61 (at 589 nm, greatest principal value)."], "structure": {"cell": {"a": 9.833, "b": 3.915, "c": 6.041}, "sites": [["Sr", "4c", 0.1602, 0.25, 0.102], ["O", "4c", 0.3737, 0.25, 0.8706], ["O", "4c", 0.3939, 0.25, 0.3473], ["H", "4c", 0.4093, 0.25, 0.1885], ["H", "4c", 0.4717, 0.25, 0.8718]], "relaxed_in": "r²SCAN", "starting_structure": "a calculated one from the Materials Project"}, "ground_state": {"method": "r²SCAN", "program": "our DFT code", "energy_above_hull_meV_per_atom": 0, "magnetic_order": "none"}, "notes_on_the_results": {"notes": ["The remaining notes are on the crystal's structure and ground state.", "An estimate puts this formula's other structure higher. It rests on a stored DFT result in ABINIT's r²SCAN, shifted by a fit to the scale of our DFT code's r²SCAN. Only the shift depends on a structure that a learned potential relaxed."]}, "run_times": {"this_property": ["Our DFT code, HSE06 single point (20 atoms, 12 k-points): 8 s on 16 vCPUs (AMD EPYC).", "Our DFT code, HSE06 DFPT permittivity and Born charges with their ground state (20 atoms, 12 k-points, further k-points of its own for the field's response): 31 s on 16 vCPUs (AMD EPYC).", "Together these used 10 vCPU-minutes."]}}